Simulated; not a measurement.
{"formula": "Bi6HfO8(PO4)2", "space_group": "C2", "property": "dielectric response", "method": {"name": "r²SCAN perturbation theory, at 0 K", "program": "dft", "known_error": "In our tests of r²SCAN on salts of Pb or Bi, without spin–orbit coupling, the static permittivity was typically 17% from the measured one and up to 68% (12 crystals), and no electronic permittivity under 10 was compared with a measurement."}, "notes": ["r²SCAN can greatly overstate the polar distortion of a salt of Pb or Bi, and the frequencies and the static permittivity may then be well off.", "The indices and the reflectance, at normal incidence, hold well below the gap and above the vibrations, and the polarisability is by Clausius and Mossotti's relation. A single permittivity is a mean over directions, and the single index and the reflectance follow from the mean electronic permittivity. The principal indices are listed lowest first, and the birefringence is their spread.", "Tensors have x along a and y in the plane of a and b, and a Born tensor is that of the atom at its site's listed position, with a row for each direction of the field. An element's sites are numbered in the structure's order.", "The listed frequencies are harmonic, at Γ and transverse, with each degenerate set given once. Stability away from Γ wasn't calculated.", "The static permittivity is for a cell that keeps its shape, so it leaves out any part from a piezoelectric strain.", "The remaining notes are on the crystal's structure and ground state.", "With spin–orbit coupling a gap in r²SCAN is usually too narrow, so it needn't be nearer the real one than the gap without."], "values": {"static_permittivity": 34.7, "electronic_permittivity": 4.63, "ionic_permittivity": 30.1, "refractive_index": 2.15, "principal_refractive_indices": [2.075, 2.172, 2.203], "birefringence": 0.127, "reflectance_below_the_gap": 0.133, "electronic_polarisability_Å3_per_formula_unit": 46.6, "static_permittivity_tensor": [[19.5, 0, 4.6], [0, 38.2, 0], [4.6, 0, 46.5]], "electronic_permittivity_tensor": [[4.31, 0, 0.05], [0, 4.72, 0], [0.05, 0, 4.85]], "born_charges_e": [{"site": "Bi1", "mean": 4.14, "tensor": [[3.23, 0.02, 0.05], [0.05, 4.47, 0.03], [-0.26, 0.06, 4.73]]}, {"site": "Bi2", "mean": 4.48, "tensor": [[3.35, -0.26, 0.39], [-0.34, 4.5, -0.26], [0.27, -0.05, 5.59]]}, {"site": "Bi3", "mean": 4.21, "tensor": [[3.64, -0.57, -0.29], [-0.32, 4.42, -0.02], [-0.04, 0.16, 4.55]]}, {"site": "Hf", "mean": 5.64, "tensor": [[6.8, 0, 0.19], [0, 5.43, 0], [0.68, 0, 4.69]]}, {"site": "P", "mean": 4.16, "tensor": [[4.94, -0.13, -0.06], [0.11, 3.93, -0.06], [-0.04, -0.12, 3.62]]}, {"site": "O1", "mean": -2.64, "tensor": [[-1.79, 0, -0.2], [0, -2.79, 0], [0.06, 0, -3.34]]}, {"site": "O2", "mean": -2.75, "tensor": [[-1.84, 0, 0.11], [0, -3.01, 0], [0.28, 0, -3.38]]}, {"site": "O3", "mean": -2.37, "tensor": [[-2.15, 0.16, -0.19], [0.21, -2.65, 1.13], [-0.25, 0.89, -2.3]]}, {"site": "O4", "mean": -2.42, "tensor": [[-1.79, -0.06, 0.19], [-0.02, -3.13, -1.42], [0.15, -1.12, -2.33]]}, {"site": "O5", "mean": -2.08, "tensor": [[-2.33, -0.15, 0.93], [-0.17, -1.61, 0.01], [0.99, 0.03, -2.29]]}, {"site": "O6", "mean": -2.61, "tensor": [[-1.89, 0.03, 0.46], [0.49, -2.81, 0.09], [0.45, 0.54, -3.13]]}, {"site": "O7", "mean": -2.51, "tensor": [[-1.96, -0.12, -0.41], [-0.51, -2.66, -0.21], [-0.64, 0.02, -2.92]]}, {"site": "O8", "mean": -2.84, "tensor": [[-3.49, 0.85, -0.89], [0.55, -2.5, -0.42], [-0.89, -0.41, -2.53]]}, {"site": "O9", "mean": -2.3, "tensor": [[-3.13, -0.09, -0.23], [-0.26, -1.77, 0.09], [-0.25, 0.07, -1.99]]}], "infrared_active_frequencies_cm-1": [39, 49, 59, 61, 70, 72, 72, 82, 82, 85, 87, 95, 104, 105, 108, 117, 119, 130, 131, 137, 141, 151, 156, 172, 174, 174, 198, 199, 220, 225, 236, 237, 250, 271, 280, 284, 290, 304, 336, 351, 365, 372, 383, 396, 397, 410, 419, 428, 439, 457, 469, 480, 513, 521, 527, 530, 553, 555, 564, 565, 582, 582, 602, 664, 896, 904, 950, 977, 984, 1030, 1114, 1118], "permittivity_that_each_adds": [5.81, 2.46, 2.61, 0.09, 2.16, 0.07, 0.01, 0.03, 0.35, 1.09, 0.12, 0.51, 2.81, 0.05, 2.59, 0.04, 0.03, 0.94, 0.04, 0.13, 0.02, 0.06, 0.04, 0.03, 0.01, 0.32, 0.47, 0.5, 0.54, 1.7, 0.03, 0.2, 0.23, 0.01, 0.04, 0.12, 0.28, 1.11, 0.21, 0.46, 0.19, 0.01, 0.03, 0.02, 0.04, 0.0, 0.12, 0.04, 0.37, 0.02, 0.39, 0.0, 0.0, 0.01, 0.01, 0.03, 0.01, 0.0, 0.02, 0.01, 0.02, 0.0, 0.0, 0.02, 0.17, 0.0, 0.07, 0.0, 0.07, 0.0, 0.0, 0.11], "other_optical_frequencies_cm-1": [], "highest_polar_longitudinal_frequency_cm-1": 1166}, "structure": {"cell": {"a": 15.581, "b": 5.458, "c": 11.429, "beta": 132.78}, "sites": [["Bi", "4c", 0.0089, 0, 0.3503], ["Bi", "4c", 0.1654, 0.4974, 0.6786], ["Bi", "4c", 0.1799, 0.5556, 0.0174], ["Hf", "2a", 0, 0.9827, 0], ["P", "4c", 0.1326, 0.4794, 0.2774], ["O", "2b", 0, 0.2493, 0.5], ["O", "2b", 0, 0.7638, 0.5], ["O", "4c", 0.0507, 0.6972, 0.166], ["O", "4c", 0.0683, 0.2427, 0.172], ["O", "4c", 0.1383, 0.4644, 0.4144], ["O", "4c", 0.1465, 0.7367, 0.8189], ["O", "4c", 0.1474, 0.2304, 0.8142], ["O", "4c", 0.1529, 0.9294, 0.058], ["O", "4c", 0.2486, 0.5017, 0.318]], "relaxed_in": "r²SCAN", "starting_structure": "a guess, made by putting other elements into another crystal's structure, and relaxing or resizing it with learned potentials"}, "ground_state": {"method": "r²SCAN", "program": "dft", "energy_above_hull_meV_per_atom": 0, "magnetic_order": "none"}, "notes_on_the_results": {"notes": ["Of the 30.1 that the ions add to the mean permittivity, 5.81 comes from the vibration at 39 cm⁻¹ (kinetic energy 50% Bi, 21% Hf and 21% O), 2.81 from that at 104 cm⁻¹ (74% O, 14% Bi and 12% P) and 2.61 from that at 59 cm⁻¹ (43% O, 33% Bi and 17% Hf). The polar vibrations' mean frequency, weighted by what each adds and taken over inverse squares, is 66 cm⁻¹.", "The lowest optical vibration's kinetic energy is 50% Bi, 21% Hf and 21% O, and the highest one's 56% O and 43% P.", "The remaining notes are on the crystal's structure and ground state.", "Without spin–orbit coupling, a wide gap in r²SCAN of an oxide of Bi is typically within about 10% of the measured edge of absorption."]}, "run_times": {"this_property": ["r²SCAN DFPT Γ-point phonons, permittivity and Born charges with their ground state (25 atoms, 24 k-points, further k-points of its own for the field's response): 1.8 min on 16 vCPUs (AMD EPYC).", "r²SCAN DFPT Γ-point phonons with their ground state (25 atoms, 120 k-points): 4.3 min on 16 vCPUs (AMD EPYC).", "Together these used 98 vCPU-minutes."]}}